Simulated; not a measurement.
{"formula": "Zr6CoAs2", "space_group": "P-62m", "property": "phonon-limited electrical resistivity", "method": {"name": "Harmonic phonons and their coupling to the electrons by linear response in r²SCAN, without spin–orbit coupling, and then the Boltzmann equation, whose result our own script scales to the converged plasma energy", "program": "dft", "known_error": "In our tests it gave 0.35 to 1.6 times the measured resistivities of 37 compounds, and typically 0.85 times."}, "notes": ["The mesh of phonons stands for a supercell 14 Å wide. The electrons' smearing of 0.4 eV, with which the phonons were calculated, can hide a weak charge-density wave. For the sums over the Fermi surface, the phonons and their coupling were interpolated onto a much denser mesh.", "The resistivity that is given without an axis is the inverse of the conductivity's mean over directions, the mean free path is a mean too, and the plasma energy a root mean square.", "In our tests on 20 superconductors, λ in r²SCAN was typically 1.5 times the value inferred from experiment.", "The remaining notes are on the crystal's structure and ground state.", "r²SCAN puts the magnetic metals Cr, Fe and Co too low in energy beside many of their compounds, so one that has been made can seem unstable, most of all where that element is among its competing phases."], "caution": "Some of these results are doubtful; see the notes after them.", "structure": {"cell": {"a": 7.508, "c": 3.568}, "sites": [["Zr", "3f", 0.4137, 0, 0], ["Zr", "3g", 0.7538, 0, 0.5], ["Co", "1a", 0, 0, 0], ["As", "2d", "1/3", "2/3", 0.5]], "relaxed_in": "r²SCAN", "starting_structure": "a calculated one from the Materials Project"}, "values": {"resistivity_300K_microohm_cm": 62, "resistivity_by_axis_300K_microohm_cm": {"a": 120, "c": 31}, "resistivity_rise_300K_percent_per_K": 0.36, "resistivity_77K_microohm_cm": 10, "resistivity_of_8nm_wire_along_best_of_three_axes_300K_microohm_cm": 36, "current_weighted_mean_free_path_300K_nm": 2.9, "drude_lifetime_300K_fs": 7.5, "electronic_thermal_conductivity_by_wiedemann_franz_300K_W_per_m_K": 12, "plasma_energy_eV": 3.3, "plasma_energy_by_axis_eV": {"a": 2.1, "c": 4.8}, "root_mean_square_fermi_speed_1e6_m_per_s": 0.33, "states_of_both_spins_at_fermi_level_per_eV_per_atom": 0.73, "electron_phonon_coupling_lambda": 0.52, "transport_electron_phonon_coupling": 0.57, "phonon_energy_below_which_half_of_the_transport_coupling_lies_meV": 16, "phonon_energy_below_which_half_of_the_resistivity_at_77K_lies_meV": 15}, "ground_state": {"method": "r²SCAN", "program": "dft", "energy_above_hull_meV_per_atom": 11, "magnetic_order": "none"}, "notes_on_the_results": {"notes": ["The density of states is averaged over much less than 0.1 eV, and a mean over that range differs from it.", "In μΩ cm, the resistivity is 1207 times the transport coupling, λ_tr, over the square of the plasma energy in eV, times 0.96 for how fully 300 K excites the phonons, and times 0.99 for the rest: the current favours the states that scatter least, and the bands change within kT of the Fermi level. The rise with temperature and the value at 77 K are by Ziman's formula, which at 77 K lay 10 to 80% above the full Boltzmann equation in our tests.", "The mean free path is so short that a real crystal's resistivity would begin to saturate, below the value given. The wire is a square one along c, the best of three directions at right angles, whose walls scatter every electron diffusely. Wires in other directions may differ: in our two tests on cubic metals, they gave up to 7% more in NiAl, and about twice as much in ReO₃.", "The mean free path isn't scaled to the converged plasma energy, and its convergence with the mesh for the Fermi surface wasn't checked. With an eighth of the points on the mesh for the Fermi surface, the resistivity comes out 1% higher, and the wire's differs by 2%. The full mesh's density of states is within 3% of the converged one. The phonons' own mesh wasn't refined."]}, "run_times": {"this_property": ["r²SCAN single point, 2 runs (9 atoms): 14 s (63 k-points) and 41 s (686 k-points) on 4 vCPUs (Intel Xeon).", "r²SCAN relaxation (9 atoms, 275 k-points, 4 steps): 23 s on 4 vCPUs (Intel Xeon).", "r²SCAN DFPT electron–phonon coupling with its ground state, Boltzmann resistivity and Eliashberg equations (9 atoms, 128 k-points, 16-point q-mesh, 3,456-point fine k- and q-mesh): 12 min on 60 vCPUs (Intel Xeon).", "Together these used 12 vCPU-hours."]}}